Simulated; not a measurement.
{"formula": "Au3GaAl", "space_group": "Pmmn", "property": "Mössbauer parameters", "of": {"nucleus": "197Au"}, "method": {"name": "r²SCAN", "program": "dft", "known_error": "Those of linear gold(I) were 11 to 38% too small, and those of square-planar gold(III) up to 1.9 mm/s off, most of all where the measured one is near zero."}, "notes": ["Spin–orbit coupling is left out, which can move the gradients at and beside Au. In our tests it moved some heavy elements' by next to nothing, and Bi's in Bi₂Se₃ by over half.", "The line was fitted to shifts from −1.47 to +2.45 mm/s, so one outside that range may be further off."], "caution": "Some of these results are doubtful; see the notes after them.", "structure": {"origin_choice": 2, "cell": {"a": 4.126, "b": 5.478, "c": 7.897}, "sites": [["Au", "2a", 0.25, 0.25, 0.0838], ["Au", "4e", 0.25, 0.0004, 0.7013], ["Ga", "2b", 0.25, 0.75, 0.1278], ["Al", "2a", 0.25, 0.25, 0.4269]], "relaxed_in": "r²SCAN", "starting_structure": "a calculated one from the Alexandria database"}, "values": {"sites": {"Au1": {"isomer_shift_mm_per_s": null, "quadrupole_splitting_mm_per_s": -0.05}, "Au2": {"isomer_shift_mm_per_s": null, "quadrupole_splitting_mm_per_s": -2.35, "Vzz_1e21_V_per_m2": -21.8, "asymmetry": 0.29, "Vzz_axis": "towards a neighbouring Au"}}}, "ground_state": {"method": "r²SCAN", "program": "dft", "energy_above_hull_meV_per_atom": 56, "magnetic_order": "none"}, "notes_on_the_results": {"notes": ["The parameters are for atoms at rest. Velocities are for the γ ray of 77.3 keV. The splitting has the sign of eQVzz, for the ground level's tabulated quadrupole moment Q of +547 mb (Stone, IAEA, INDC(NDS)-0833, 2021). A site's number counts its element's sites in the structure's order.", "At Au1 the isomer shift comes out as +2.63 mm/s.", "At Au1, a coarser mesh of k-points changes the quadrupole splitting by 0.03 mm/s.", "So its gradient, in 10²¹ V/m², isn't given as a value: Vzz = −0.45 along b (towards a neighbouring Ga) and η = 0.32.", "At Au2 the isomer shift comes out as +2.93 mm/s.", "By Löwdin's projections in the DFT code, Au1's d orbitals hold 9.63 electrons, and dxy + dx²−y² − (dxz + dyz)/2 − dz² is 0.00, with z along the axis of Vzz; Au2's d orbitals hold 9.62 electrons, and dxy + dx²−y² − (dxz + dyz)/2 − dz² is +0.02, with z along the axis of Vzz. These counts move charge from anions to cations, so they compare only between sites with like neighbours, and to about 0.03 electron. A positive imbalance makes Vzz more positive, but uneven p orbitals, which aren't counted, often outweigh it.", "The isomer shift is against a source in Pt, from the density at the nucleus by a straight line that is fitted to the measured shifts of 12 sites. It misses those by nearly a fifth of their range, so the shift isn't given as a value."]}, "run_times": {"this_property": ["r²SCAN single point with electric field gradients (10 atoms, 2,288 k-points): 81 s on 4 vCPUs (Intel Xeon).", "r²SCAN single point with electric field gradients on a coarser k-mesh as a check (10 atoms, 1,056 k-points): 37 s on 4 vCPUs (Intel Xeon).", "r²SCAN single point (10 atoms, 500 k-points): 25 s on 4 vCPUs (AMD EPYC).", "Together these used 9.5 vCPU-minutes."]}}